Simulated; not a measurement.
{"formula": "La5O4(SeO3)2Cl3", "space_group": "C2/m", "property": "relaxed structure and formation energy", "method": {"name": "r²SCAN", "program": "dft", "known_error": "On oxides and halides in our tests, it missed measured formation enthalpies by 0.07 eV per atom and volumes by 1% on average. Its competing phases and elements may have used any of our builds. Put on one zero, their energies agreed within 0.13 meV per atom in nine of ten, but about one magnetic run in fifty ended in another state."}, "notes": ["The hull is built from a list of measured and predicted phases of these elements, in the same method. Most of those were relaxed by a learned potential and then loosely by DFT, which in a few left the potential's cell as it was.", "A label such as La1 counts that element's sites, in the structure's order.", "The formation energy is relative to double hcp La, trigonal Se, Cl₂ molecules and O₂ molecules.", "Our list of phases has no other structure of this formula, so none was compared.", "The gap in r²SCAN is typically 20 to 30% too narrow, by our tests."], "structure": {"cell": {"a": 13.021, "b": 5.659, "c": 10.067, "beta": 92.34}, "sites": [["La", "2a", 0, 0, 0], ["La", "4i", 0.2927, 0, 0.1105], ["La", "4i", 0.388, 0, 0.7535], ["Se", "4i", 0.0807, 0, 0.6876], ["Cl", "2d", 0, 0.5, 0.5], ["Cl", "4i", 0.1735, 0, 0.3621], ["O", "4i", 0.206, 0, 0.7339], ["O", "8j", 0.0442, 0.2317, 0.7881], ["O", "8j", 0.1473, 0.2548, 0.0612]], "relaxed_in": "r²SCAN", "before_relaxation": {"source": "a calculated one from the Open Quantum Materials Database", "space_group": "C2/m", "cell": {"a": 12.867, "b": 5.646, "c": 9.979, "beta": 91.27}, "sites": [["La", "2a", 0, 0, 0], ["La", "4i", 0.2911, 0, 0.1127], ["La", "4i", 0.3932, 0, 0.7536], ["Se", "4i", 0.0837, 0, 0.6796], ["Cl", "2d", 0, 0.5, 0.5], ["Cl", "4i", 0.1627, 0, 0.3607], ["O", "4i", 0.2138, 0, 0.7111], ["O", "8j", 0.0514, 0.2344, 0.788], ["O", "8j", 0.1465, 0.2551, 0.0612]]}}, "values": {"formation_energy_eV_per_atom": -2.841, "energy_above_hull_meV_per_atom": 13, "cohesive_energy_eV_per_atom": 5.69, "band_gap_eV": 4.23, "gap_is_direct": false, "least_direct_gap_eV": 4.27, "density_g_per_cm3": 5.01, "volume_Å3_per_atom": 18.53, "magnetic_order": "none", "dimensions_of_bonding": 3, "is_polar": false, "nearest_neighbours_Å": {"Se–O": 1.68, "La–O": 2.37, "La–Cl": 2.99}, "neighbours": {"La1": "8 O (4 at 2.46 and 4 at 2.59 Å) [LaO₈ cube]", "La2": "8 O (4 at 2.37 to 2.42, 2 at 2.77 and 2 at 3.23 Å) and 1 Cl at 3.02 Å", "La3": "5 O (1 at 2.37, 2 at 2.39 and 2 at 2.55 Å) and 3 Cl (1 at 2.99 and 2 at 3.15 Å)", "Se": "3 O (1 at 1.68 and 2 at 1.73 Å) [SeO₃ trigonal pyramid]", "Cl1": "2 La at 2.99 Å (180° apart)", "Cl2": "3 La (1 at 3.02 and 2 at 3.15 Å)", "O1": "1 Se at 1.68 Å and 3 La (1 at 2.37 and 2 at 3.23 Å)", "O2": "1 Se at 1.73 Å and 3 La (1 at 2.55, 1 at 2.59 and 1 at 2.77 Å)", "O3": "4 La at 2.37 to 2.46 Å"}, "shortest_distances_of_other_pairs_Å": {"La–La": 3.74}, "lowest_mixture_of_other_formulas": [{"formula": "La3O2(SeO3)2Cl", "space_group": "Pnma", "share_of_atoms": 0.7, "formation_energy_eV_per_atom": -2.572, "structure_is_by_analogy": true}, {"formula": "LaOCl", "space_group": "P4/nmm", "share_of_atoms": 0.3, "formation_energy_eV_per_atom": -3.51, "structure_is_from": "the Materials Project"}], "energy_above_that_mixture_meV_per_atom": 13}, "notes_on_the_results": {"notes": ["DFT reaches this structure both by itself and after a learned potential has taken the relaxation's first steps. No distortion of lower symmetry was looked for, except any that an order of spins or orbitals brings, so the crystal may be unstable against one.", "Through its 8 O, La1 shares edges with 10 La and 2 Se. Through its 1 Cl and 8 O, La2 shares faces with 2 La, edges with 7 La and 2 Se, and corners with 2 La. Through its 3 Cl and 5 O, La3 shares faces with 2 La, edges with 4 La, and corners with 3 La and 3 Se. Through its 3 O, Se shares edges with 3 La, and corners with 3 La.", "No moments survive from a start with parallel spins.", "The band gap is indirect, from the zone-boundary point k = (1, 0, −0.5) to Γ. The least direct gap lies at Γ. Here k is in the reciprocal axes of the conventional cell."]}, "run_times": {"relaxation_and_ground_state": ["The learned potential PET-MAD, first guess at the structure, which DFT may not use (20 atoms): 16 s on 4 vCPUs (Intel Xeon).", "r²SCAN single point, 2 runs (20 atoms, 30 k-points, spin-polarised): 30 to 32 s each on 4 vCPUs (Intel Xeon).", "r²SCAN single point (20 atoms, 108 k-points): 19 s on 16 vCPUs (Intel Xeon).", "r²SCAN relaxation (20 atoms, 30 k-points, 8 steps): 22 s on 16 vCPUs (Intel Xeon).", "r²SCAN relaxation (20 atoms, 16 k-points, 7 steps): 34 s on 4 vCPUs (Intel Xeon).", "r²SCAN single point with band energies (20 atoms, 30 k-points, bands at 63 k-points): 17 s on 16 vCPUs (Intel Xeon).", "r²SCAN single point with band energies (20 atoms, 30 k-points, bands at 15 k-points): 17 s on 4 vCPUs (Intel Xeon).", "Together these used 24 vCPU-minutes."]}}